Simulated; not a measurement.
{"formula": "Ca3Al2Si3O12", "space_group": "Ia-3d", "property": "spin–orbit splittings at the band edges", "method": {"name": "r²SCAN with spin–orbit coupling", "program": "dft", "known_error": "In our tests on 11 semiconductors with no atom heavier than tellurium, r²SCAN's split-off energies were typically 5% under the measured ones (in Carrier and Wei, arXiv:cond-mat/0403409), while its gaps are usually too narrow, and its spin splittings have had only one test against measurement (Sakano et al., arXiv:1205.3005)."}, "notes": ["The bands, and so the gap, were made self-consistent with spin–orbit coupling, with no atom moved.", "The crystal has an inversion, which with time reversal keeps every level twofold, so no band's spins are split.", "The remaining notes are on the crystal's structure and ground state.", "The gap in r²SCAN is typically 20 to 30% too narrow, by our tests."], "values": {"r²SCAN_gap_without_the_coupling_eV": 5.87, "r²SCAN_gap_with_the_coupling_eV": 5.87, "valence_top_at": "Γ", "conduction_bottom_at": "Γ", "valence_spin_splitting_meV": 0, "valence_spin_splitting_coefficient_α_eV_Å": 0, "conduction_spin_splitting_meV": 0, "conduction_spin_splitting_coefficient_α_eV_Å": 0}, "structure": {"cell": {"a": 11.846}, "sites": [["Ca", "24c", 0.125, 0, 0.25], ["Al", "16a", 0, 0, 0], ["Si", "24d", 0.375, 0, 0.25], ["O", "96h", 0.0383, 0.0451, 0.6512]], "relaxed_in": "r²SCAN", "starting_structure": "a measured one from the Crystallography Open Database"}, "ground_state": {"method": "r²SCAN", "program": "dft", "energy_above_hull_meV_per_atom": 0, "magnetic_order": "none"}, "notes_on_the_results": {"notes": ["Without the coupling, the valence edge at Γ is a threefold level. With it, the second pair of levels there lies under 1 meV lower than the first, and the third 1.7 meV lower. The closest fit to one threefold level has a split-off energy of 1.7 meV. That doesn't count as a value, since without the coupling another level lies only 65 meV beyond it, and may be among those pairs.", "Without the coupling, the conduction edge isn't a threefold level that lies clear of the other bands, so it gets no split-off energy."]}, "run_times": {"this_property": ["r²SCAN+SOC single point with band energies (80 atoms, 3×3×3 k-mesh, with a search for the band edges over many further k-points): 63 s on 16 vCPUs (AMD EPYC)."]}}